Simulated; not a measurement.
{"title": "Co-reactant's ligand exchange, on β-Si₃N₄(0001) with 6.0 NH₂ and 6.0 NH per nm²: first SiH₂Me₂ binds at N–H and loses H as H₂; and in this step NH₃ replaces the grafted group's H with NH₂, releasing H₂", "sort": "co-reactant's ligand exchange", "process": "Steps of this sort occur in a co-reactant's half-cycle of atomic layer deposition. These molecules and this surface are one of many combinations that were calculated for comparison, and need not be a working process.", "equation": "N–SiHMe₂* + NH₃ → N–SiMe₂(NH₂)* + H₂", "notation": "A star marks what is bound to the surface. The atoms before a grafted atom count the surface's hydrogens that its ligands have taken, and it may be bonded to more. Me is methyl.", "surface": "β-Si₃N₄(0001) with 6.0 NH₂ and 6.0 NH per nm², carrying the product of N–H* + SiH₂Me₂ → N–SiHMe₂* + H₂. Its Si atom is bonded to one NH of the face's own", "molecules": ["SiH₂Me₂, dimethylsilane", "NH₃, ammonia", "H₂, hydrogen"], "series": [{"series": "on several surfaces: first SiH₂Me₂ binds at X–H and loses H as H₂; and in this step NH₃ replaces the grafted group's H with NH₂, releasing H₂", "what_changes": "the surface", "here": "β-Si₃N₄(0001) with 6.0 NH₂ and 6.0 NH per nm²"}, {"series": "on β-Si₃N₄(0001) with 6.0 NH₂ and 6.0 NH per nm²: first SiMe₂L₂ binds at N–H and loses L as HL; and in this step NH₃ replaces the grafted group's L with NH₂, releasing HL", "what_changes": "the ligand L", "here": "H"}, {"series": "on β-Si₃N₄(0001) with 6.0 NH₂ and 6.0 NH per nm²: first a precursor of Si binds at N–H and loses H as H₂; and in this step NH₃ replaces the grafted group's H with NH₂, releasing H₂", "what_changes": "the rest of the precursor", "here": "SiH₂Me₂"}], "method": {"slab": "The slab was cut from the bulk crystal, with five atomic planes. Its lowest layers are held at the bulk's places, and their cut bonds are capped with H. Its top was annealed with the learned potential PET-MAD-S 1.6, and r²SCAN+rVV10 then chose among several forms. The cell has r²SCAN+rVV10's own lattice constants. The crystal's own narrow channels run straight through the slab, to its held back. For this record DFT relaxed all but the 60 held atoms of the slab's 168 (Si₄₆C₂H₅₁N₆₉), in a periodic cell of 13.16 by 13.16 Å at 120° (1.50 nm²) that is 25 Å high. Any DFT that went into making the slab beforehand, as for its lattice constants, was done in our DFT code, another plane-wave PAW code.", "dft": "Plane-wave PAW DFT in VASP 6.6.1, with a cutoff of 500 eV, the Γ point alone, Gaussian smearing of 0.01 eV and a dipole correction. Each gas is one molecule in a box, at the same cutoff. The PAW datasets are VASP's C_GW_new, H_GW, N_GW_new and Si, whose projectors are applied in real space on slabs. Structures were converged on r²SCAN+rVV10's own forces, to 0.03 eV/Å unless a doubt says otherwise, by our optimiser, in which a learned potential only chooses the next point. Each energy is then a single point from a fresh start, with its total moment held at a whole number. Where a closed shell on a slab had orbitals that polarise easily, or a narrow gap, a start with opposed moments was tried too, and a triplet if that won, if the gap was narrow or, in r²SCAN+rVV10, if one atom had filled and empty levels close together. A molecule with a small gap was tried at other total moments. Other methods began from r²SCAN+rVV10's moments, and on a slab kept an open shell's total. The lowest state is given, and that search can miss a lower one. The values in HSE06-D3(BJ), rev-vdW-DF2 and RPBE are such single points on r²SCAN+rVV10's structures, and not those methods' own minima or saddles. RPBE has no dispersion term, so can put a state that dispersion binds, as it does a large adsorbed molecule, far too high. Short launches in RPBE start each run, seed its spins, and print the charges of r²SCAN+rVV10's orbitals, which they then hold still. Their energies and forces, of which VASP can warn, aren't used.", "search": "Paths were searched with the potential PET-MAD (PET-MAD-S 1.6, learned from r²SCAN without spin), with D3(BJ) added. From 4 choices of reacting atoms it relaxed 224 poses with the bonds half made, tried to climb from 32 of them to saddles, and drove the bonds from 20 other starts, and found 46 paths, repeats included. The choices were of these sorts: at the grafted Si, with the molecule's hydrogen going straight to the H; at the grafted Si, with the molecule's proton passed on by an NH₂ bonded to one Si; at the grafted Si, with the molecule's proton passed on by an NH bonded to two Si. A second learned potential made 157 further searches for saddles and relaxed 200 poses of the adsorbed gas. The path that is given began as the second potential's proposal. 10 of the lowest paths were then tried in DFT. The record gives one that runs downhill from the gas if there is one, and otherwise the lowest, preferring those without side reactions. Each saddle has a negative curvature in DFT, and was followed down on both sides. A lower path, or another reaction altogether, may exist. Any barrier between the gas and the path's start wasn't searched for in DFT.", "zero_point_terms": "They are harmonic, from the vibrations of 16 atoms at and around the reacting bonds, with all the others held. Each is for r²SCAN+rVV10's own states, and needn't suit a method whose value is between others. DFT's are from central differences of 0.03 Å, which soften the turning of an X–H, so that a free H₂'s or HF's reads up to about 200i cm⁻¹. "}, "known_errors": ["This sort of step missed our check against measurements. Against 4 measured apparent activation energies, of silanes with silica's OH and of water with Al–CH₃, with zero-point terms added, r²SCAN+rVV10 was off by 0.27 eV on average (31% of their mean size), and too low in 2. On the same structures the error was 0.26 eV (30%) in HSE06-D3(BJ), 0.28 eV (33%) in rev-vdW-DF2, 0.48 eV (56%) in RPBE. Of 5 differences over 0.3 eV between those cases, r²SCAN+rVV10 had the right sign in 3, and was off by 0.45 eV (55%) on average. One reference was measured in supercritical CO₂, and one is our slope through two measured rates. No barrier of a metal precursor, or on a nitride, was checked. As a rough test of energies, one molecule's ligand exchanges in r²SCAN+rVV10 released this share of a whole cycle's measured heat, which includes the film's condensation: 72% for Al₂O₃. These checks, and any counts of repeated searches, are from calculations in our DFT code, another code. On our DFT code's structures for 81 cases, VASP's barriers and energies differed from that code's by a mean 0.016 eV in r²SCAN+rVV10 (1.4% of their mean size), by 0.009 eV or less in HSE06-D3(BJ) and RPBE (under 1%), and by 0.031 eV in rev-vdW-DF2 (3%). In the 38 quickest of 64 cases that were repeated whole, r²SCAN+rVV10's values differed by a median 0.013 eV (1%). But three of those searches ended with another path or site, and had values up to fourfold, or 1.5 eV, apart.", "In 97 random steps of this kind, searched with one potential, a second search with twice the tries found a path more than 0.1 eV lower, or one with no barrier, in 16, where barriers averaged 0.9 eV. Three slower ones hadn't ended, and neither search can find a mechanism that wasn't among its routes.", "In our DFT code, a finer k-mesh moved barriers and reaction energies by under 0.01 eV on average (under 1%), and by 0.17 eV at most.", "Energies are electronic ones, extrapolated to no smearing, with no zero-point, thermal or entropy terms and no spin–orbit coupling. They hold for this slab and coverage, and the slab's size wasn't varied for this case."], "doubts": ["Some of these results are doubtful; see the notes after them."], "reacting_bonds": {"site_and_mechanism": "at the grafted Si, with the molecule's hydrogen going straight to the H", "bonds_to_form": ["H170–H160", "Si159–N169"], "bonds_to_break": ["N169–H170", "Si159–H160"]}, "outcome": "One saddle was found on the path.", "values": [{"quantity": "barrier", "definition": "The energy of the saddle less that of the adsorbed complex. The path itself starts 0.07 eV above the latter, and no barrier between those two was calculated.", "eV": {"r²SCAN+rVV10": 1.66, "HSE06-D3(BJ)": 1.68, "rev-vdW-DF2": 1.63, "RPBE": 1.93}, "agreement": "The slab's 3 methods with dispersion span 0.05 eV, or 3% of r²SCAN+rVV10's value.", "zero_point_term_to_add_eV": {"r²SCAN+rVV10": -0.05}}, {"quantity": "saddle's energy from the gas", "definition": "The energy of the saddle less that of the reactants apart. It's negative where the saddle lies below the gas's level.", "eV": {"r²SCAN+rVV10": 1.37, "HSE06-D3(BJ)": 1.39, "rev-vdW-DF2": 1.36, "RPBE": 1.95}, "agreement": "The slab's 3 methods with dispersion agree on the sign, and span 0.03 eV, or 2% of r²SCAN+rVV10's value. RPBE, without dispersion, has the same sign as r²SCAN+rVV10.", "zero_point_term_to_add_eV": {"r²SCAN+rVV10": 0.0}}, {"quantity": "reverse barrier", "definition": "The energy of the saddle less that of the path's end.", "eV": {"r²SCAN+rVV10": 1.91, "HSE06-D3(BJ)": 1.85, "rev-vdW-DF2": 1.87, "RPBE": 2.08}, "agreement": "The slab's 3 methods with dispersion span 0.06 eV, or 3% of r²SCAN+rVV10's value.", "zero_point_term_to_add_eV": {"r²SCAN+rVV10": 0.11}}, {"quantity": "adsorption energy", "definition": "The energy of the adsorbed complex less that of the reactants apart. It's negative where the gas binds, before it reacts. Only places near the reacting sites were searched.", "eV": {"r²SCAN+rVV10": -0.29, "HSE06-D3(BJ)": -0.29, "rev-vdW-DF2": -0.27, "RPBE": 0.01}, "agreement": "The slab's 3 methods with dispersion agree on the sign, and span 0.02 eV, or 7% of r²SCAN+rVV10's value.", "zero_point_term_to_add_eV": {"r²SCAN+rVV10": 0.05}}, {"quantity": "reaction energy", "definition": "The energy of the products apart less that of the reactants apart. It's negative where the step releases energy. The surface after was relaxed from this path's end, and may not be in its lowest form.", "eV": {"r²SCAN+rVV10": -0.48, "HSE06-D3(BJ)": -0.38, "rev-vdW-DF2": -0.44, "RPBE": -0.15}, "agreement": "The slab's 3 methods with dispersion agree on the sign, and span 0.10 eV, or 21% of r²SCAN+rVV10's value. RPBE, without dispersion, has the same sign as r²SCAN+rVV10.", "zero_point_term_to_add_eV": {"r²SCAN+rVV10": -0.15}}, {"quantity": "reaction energy before anything leaves", "definition": "The energy of the path's end less that of the reactants apart.", "eV": {"r²SCAN+rVV10": -0.54, "HSE06-D3(BJ)": -0.46, "rev-vdW-DF2": -0.51, "RPBE": -0.13}, "agreement": "The slab's 3 methods with dispersion agree on the sign, and span 0.08 eV, or 15% of r²SCAN+rVV10's value. RPBE, without dispersion, has the same sign as r²SCAN+rVV10.", "zero_point_term_to_add_eV": {"r²SCAN+rVV10": -0.1}}, {"quantity": "desorption energy of what leaves", "definition": "The energy of the products apart less that of the path's end. It includes the surface's relaxation afterwards, and no barrier to it was searched for.", "eV": {"r²SCAN+rVV10": 0.06, "HSE06-D3(BJ)": 0.08, "rev-vdW-DF2": 0.07, "RPBE": -0.02}, "agreement": "The slab's 3 methods with dispersion agree on the sign, and span 0.02 eV.", "zero_point_term_to_add_eV": {"r²SCAN+rVV10": -0.05}}], "rate_constants": {"about": "log₁₀ of rates in s⁻¹ over one saddle at one site, by harmonic transition-state theory. Each takes its method's energies, and r²SCAN+rVV10's quantum vibrations of the atoms that the zero-point terms cover, with those under 50 cm⁻¹ raised to that. The spread is that of the methods with dispersion. It isn't the whole error, since tunnelling, other paths, anharmonic motion and the other atoms' entropy are left out. None is given where a barrier is too low for the theory, or from a molecule that the method binds by under 3kT. They haven't been checked against measurements, and aren't rates of growth or etching.", "tables": [{"of": "From the gas over the saddle. It's for a free site and an ideal gas at 1 Torr, and holds while adsorbed molecules mostly desorb again. None is given where they would mostly fill the site.", "rates": [{"celsius": 100, "log10_per_second": {"r²SCAN+rVV10": -17.1, "HSE06-D3(BJ)": -17.4, "rev-vdW-DF2": -17.0, "RPBE": -24.9}, "spread_in_decades": 0.4}, {"celsius": 200, "log10_per_second": {"r²SCAN+rVV10": -13.3, "HSE06-D3(BJ)": -13.5, "rev-vdW-DF2": -13.2, "RPBE": -19.5}, "spread_in_decades": 0.3}, {"celsius": 300, "log10_per_second": {"r²SCAN+rVV10": -10.8, "HSE06-D3(BJ)": -11.0, "rev-vdW-DF2": -10.7, "RPBE": -15.9}, "spread_in_decades": 0.3}, {"celsius": 400, "log10_per_second": {"r²SCAN+rVV10": -9.0, "HSE06-D3(BJ)": -9.2, "rev-vdW-DF2": -8.9, "RPBE": -13.4}, "spread_in_decades": 0.3}]}, {"of": "From the adsorbed complex over the saddle. The molecule can desorb instead, so this doesn't rank gases by how readily they react.", "rates": [{"celsius": 100, "log10_per_second": {"r²SCAN+rVV10": -11.1, "HSE06-D3(BJ)": -11.4, "rev-vdW-DF2": -10.7, "RPBE": null}, "spread_in_decades": 0.7}, {"celsius": 200, "log10_per_second": {"r²SCAN+rVV10": -6.6, "HSE06-D3(BJ)": -6.9, "rev-vdW-DF2": -6.3, "RPBE": null}, "spread_in_decades": 0.6}, {"celsius": 300, "log10_per_second": {"r²SCAN+rVV10": -3.7, "HSE06-D3(BJ)": -3.9, "rev-vdW-DF2": -3.5, "RPBE": null}, "spread_in_decades": 0.4}, {"celsius": 400, "log10_per_second": {"r²SCAN+rVV10": -1.7, "HSE06-D3(BJ)": -1.9, "rev-vdW-DF2": -1.5, "RPBE": null}, "spread_in_decades": 0.4}]}]}, "notes": ["A separate search over sites and conformers found no product of this equation alone that lies more than 0.05 eV below this path's.", "HSE06-D3(BJ)'s exact exchange is on VASP's coarser grid (PRECFOCK = Fast). "], "states": {"about": "All of these are r²SCAN+rVV10's, unless a key names another method. An atom's number is its place in the cell, and a bonded neighbour is any atom within about 1.3 times the sum of the covalent radii, which at a saddle can be a mere contact. Energies count from the surface before the step, with any arriving gas far away. An imaginary wavenumber is from DFT's curvature along a direction that the optimiser's model gave, so its size is roughly a lower limit. Stiff vibrations are the harmonic ones above 1300 cm⁻¹, of the atoms around the reacting bonds alone. A slab's gap and edges are those of the whole thin slab at its k-points, surface states and underside included, so they aren't the material's own. Where a molecule has no bound empty level, its LUMO is a state of its box. The dipole is the whole cell's, and is positive where its positive end is on top. Bader's charges are from VASP's smooth valence density, in basins that critic2 found, and in tests lay up to 0.23 e from those of our DFT code (about 6% of Si's, and 10% of H's). ", "in_order": [{"state": "the surface before the step", "is": "a minimum", "lengths_Å": {"Si159–H160": 1.49}, "bonded_neighbours_Å": {"Si159": "H160 1.49, N133 1.71, C161 1.87, C165 1.87", "H160": "Si159 1.49"}, "bader_charges_e": {"Si159": 2.85, "H160": -0.69}, "gap_eV": {"r²SCAN+rVV10": 3.83, "HSE06-D3(BJ)": 4.26}, "band_edges_from_the_vacuum_eV": {"r²SCAN+rVV10": {"highest_filled": -4.43, "lowest_empty": -0.6}, "HSE06-D3(BJ)": {"highest_filled": -5.04, "lowest_empty": -0.78}}, "dipole_e_Å": 0.6}, {"state": "the arriving gas", "is": "a molecule of NH₃", "lengths_Å": {"N169–H170": 1.01}, "stiff_vibrations_per_cm": [1663, 1665, 3449, 3570, 3574], "bonded_neighbours_Å": {"N169": "H171 1.01, H170 1.01, H172 1.01", "H170": "N169 1.01"}, "bader_charges_e": {"N169": -1.23, "H170": 0.41}, "homo_lumo_gap_eV": {"r²SCAN+rVV10": 6.21, "HSE06-D3(BJ)": 6.75}}, {"state": "the adsorbed complex", "is": "a minimum off the path, the lowest that was found with the gas whole, which may lie at another site", "energy_eV": -0.29, "lengths_Å": {"N169–H170": 1.02, "N169–H154": 2.24, "H171–N142": 2.31}, "bonded_neighbours_Å": {"N142": "H148 1.01, H146 1.02, Si89 1.74", "H154": "N151 1.02", "N169": "H172 1.01, H170 1.02, H171 1.02", "H170": "N169 1.02", "H171": "N169 1.02"}, "bader_charges_e": {"N142": -1.66, "H154": 0.47, "N169": -1.26, "H170": 0.41, "H171": 0.46, "sum over the atoms from the gas": 0.0}, "gap_eV": {"r²SCAN+rVV10": 3.74, "HSE06-D3(BJ)": 4.18}, "dipole_e_Å": 0.64}, {"state": "the path's start", "is": "a minimum", "energy_eV": -0.22, "lengths_Å": {"H170–H160": 3.11, "Si159–N169": 4.91, "N169–H170": 1.02, "Si159–H160": 1.5}}, {"state": "the saddle", "is": "a saddle", "energy_eV": 1.37, "lengths_Å": {"H170–H160": 1.58, "Si159–N169": 1.86, "N169–H170": 1.06, "Si159–H160": 2.32}, "angles_deg": {"N169–H170–H160": 129, "Si159–H160–H170": 66, "H170–N169–Si159": 95, "H160–Si159–N169": 69}, "imaginary_wavenumber_per_cm": 359, "bonded_neighbours_Å": {"Si159": "N133 1.70, N169 1.86, C165 1.87, C161 1.89", "H160": "none", "N169": "H171 1.02, H172 1.05, H170 1.06, Si159 1.86", "H170": "N169 1.06"}, "bader_charges_e": {"Si159": 2.9, "H160": -0.62, "N169": -1.57, "H170": 0.52}, "gap_eV": {"r²SCAN+rVV10": 3.23, "HSE06-D3(BJ)": 3.54}, "dipole_e_Å": 0.61}, {"state": "the path's end", "is": "a minimum", "energy_eV": -0.54, "lengths_Å": {"H170–H160": 0.75, "Si159–N169": 1.72, "N169–H170": 4.89, "Si159–H160": 5.07}, "bonded_neighbours_Å": {"Si159": "N133 1.72, N169 1.72, C165 1.87, C161 1.87", "H160": "H170 0.75", "N169": "H171 1.01, H172 1.02, Si159 1.72", "H170": "H160 0.75"}, "bader_charges_e": {"Si159": 2.96, "H160": 0.02, "N169": -1.7, "H170": -0.03}, "gap_eV": {"r²SCAN+rVV10": 3.81, "HSE06-D3(BJ)": 4.3}, "dipole_e_Å": 0.55}, {"state": "the surface after the step", "is": "a minimum", "lengths_Å": {"Si159–N169": 1.73}, "bonded_neighbours_Å": {"Si159": "N133 1.72, N169 1.73, C165 1.87, C161 1.87", "N169": "H171 1.01, H172 1.02, Si159 1.73"}, "bader_charges_e": {"Si159": 2.96, "N169": -1.68}, "gap_eV": {"r²SCAN+rVV10": 3.75, "HSE06-D3(BJ)": 4.24}, "band_edges_from_the_vacuum_eV": {"r²SCAN+rVV10": {"highest_filled": -4.47, "lowest_empty": -0.72}, "HSE06-D3(BJ)": {"highest_filled": -5.08, "lowest_empty": -0.84}}, "dipole_e_Å": 0.56}, {"state": "the leaving gas", "is": "a molecule of H₂", "lengths_Å": {"H170–H160": 0.74}, "stiff_vibrations_per_cm": [4376], "bonded_neighbours_Å": {"H160": "H170 0.74", "H170": "H160 0.74"}, "bader_charges_e": {"H160": 0.03, "H170": -0.03}, "homo_lumo_gap_eV": {"r²SCAN+rVV10": 10.86, "HSE06-D3(BJ)": 11.46}}]}, "structures": {"about": "Positions in Å of the reacting groups and the atoms that hold them, with the vacuum along +z. The slab is periodic in its plane, so two bonded atoms may be printed a cell apart. The minima and saddles are r²SCAN+rVV10's.", "the path's start": "N133 1.99 8.92 14.42; Si159 2.10 9.38 16.07; H160 1.41 10.69 16.29; C161 3.86 9.57 16.66; C165 1.25 8.08 17.12; N169 2.17 14.24 16.73; H170 1.63 13.78 16.00; H171 3.07 14.48 16.31; H172 2.35 13.55 17.44", "the saddle": "N133 2.04 8.89 14.39; Si159 2.08 9.14 16.07; H160 0.24 10.51 15.75; C161 3.68 8.35 16.65; C165 0.80 8.39 17.21; N169 2.50 10.92 16.40; H170 1.53 11.29 16.20; H171 2.77 11.11 17.37; H172 3.22 11.34 15.76", "the path's end": "N133 2.00 8.93 14.42; Si159 1.99 9.20 16.11; H160 -2.48 11.60 16.14; C161 3.15 7.91 16.83; C165 0.32 8.96 16.92; N169 2.43 10.84 16.40; H170 -2.37 11.66 16.87; H171 2.46 11.14 17.37; H172 3.23 11.21 15.90"}, "notes_on_the_results": {"doubts": ["Another proposed path, which might be lower, came to nothing in DFT. It reacted in another way first."]}, "run_times": ["search for the lowest product with the learned potential PET-MAD and D3(BJ), 2 runs (170 to 172 atoms): 908 to 1,181 s each on 16 vCPUs (AMD EPYC).", "first guesses at the step's saddles with the learned potential PET-MAD and D3(BJ), 2 runs (170 to 172 atoms): 973 to 1,073 s each on 16 vCPUs (AMD EPYC).", "relaxations with a learned potential, and not DFT, 3 runs (168 to 172 atoms): 23 to 58 s each on one shared H100.", "checks of the proposed structures with the learned potential PET-MAD and D3(BJ), 3 runs (170 to 172 atoms): 41 to 353 s each on 8 vCPUs (AMD EPYC, Intel Xeon).", "search for the step's paths with the learned potential PET-MAD and D3(BJ) (172 atoms): 7,789 s on 16 vCPUs (AMD EPYC).", "searches for saddles and their ends with a learned potential, and not DFT, 3 runs (172 atoms): 34 to 346 s each on one shared H100.", "single points of a molecule or a capped cluster in HSE06-D3(BJ), ωB97M-V, r²SCAN+rVV10, in a triple-zeta basis, in PySCF (4 atoms): 7 s on 8 vCPUs (Intel Xeon).", "CCSD(T) of a molecule or a capped cluster in a triple-zeta basis, with MP2 in a quadruple-zeta one, in PySCF (4 atoms): 7 s on 8 vCPUs (Intel Xeon)."]}